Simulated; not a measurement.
{"formula": "HfZrB4", "space_group": "P6/mmm", "property": "optical response and colour of a metal", "method": {"name": "r²SCAN", "program": "dft", "known_error": "In our tests on 21 metals, its reflectance near 633 nm missed the measured one by 4 percentage points in the median, but by 19 to 28 in copper, TiN and AuAl₂, and in an earlier test by 38 in VN."}, "notes": ["The spectrum is that of independent particles, without local fields or spin–orbit coupling. The free electrons' damping isn't calculated, but taken as 0.1 eV. The transitions between bands are smeared by 0.1 eV, and their lifetimes, which would smooth peaks and dips, are left out.", "A reflectance is a flat surface's at normal incidence, and the colour is that of its mirror reflection in daylight. They and ε are means over polarisations. The film is free-standing and has that mean ε, and the sunlight is AM1.5G. The sphere is far smaller than the wavelength, and a value for a range is a mean over photon energy.", "The lowest plasmon is taken as the first energy at which ε₁ rises through zero with an ε₂ under 2, or under 5 if that zero is sharp. The strongest peak of energy loss can lie far higher. Over 8 eV ε₁ often grazes zero, so the plasmon can be many eV wide, and another zero could have counted. Its energy hasn't been tested against measurement."], "values": {"unscreened_plasma_energy_of_free_electrons_eV": 4.59, "least_unscreened_plasma_energy_over_polarisations_eV": 4.3, "polarisation_of_plasmon_and_onset": "none, as they are those of the mean ε", "lowest_plasmon_eV": 21.58, "interband_onset_eV": null, "reflectance_percent": {"450 nm": 51, "550 nm": 52, "633 nm": 53, "650 nm": 54}, "permittivity_at_633_nm": {"ε1": 3.1, "ε2": 22}, "interband_ε2": {"0.5 eV": 21, "0.75 eV": 23, "1 eV": 26, "1.25 eV": 27, "1.5 eV": 26, "2 eV": 21, "3 eV": 14, "5 eV": 8.0}, "colour_CIELAB": {"L*": 77, "a*": 0, "b*": 1, "C*": 1}, "sunlight_absorbed_by_an_opaque_piece_percent": 45, "daylight_through_a_10_nm_film_percent": 22, "width_of_hyperbolic_range_eV": 0.0, "absorption_of_a_small_sphere_in_water_um2_per_um3": {"400 to 700 nm": 14, "700 to 1350 nm": 4.8}, "mean_interband_ε2_from_800_to_2500_nm": 25}, "structure": {"cell": {"a": 3.152, "c": 7.03}, "sites": [["Hf", "1a", 0, 0, 0], ["Zr", "1b", 0, 0, 0.5], ["B", "4h", "1/3", "2/3", 0.246]], "relaxed_in": "r²SCAN", "starting_structure": "a calculated one from the Open Quantum Materials Database"}, "ground_state": {"method": "r²SCAN", "program": "dft", "energy_above_hull_meV_per_atom": 0, "magnetic_order": "none"}, "notes_on_the_results": {"notes": ["The free electrons' plasma energy is 4.59 eV (4.7 across c and 4.3 along c). The mean ε₁ first rises through zero at 0.81 eV, but with an ε₂ of 28 that is too damped to count as a plasmon. The lowest zero that is sharp, or has little loss, is the plasmon at 21.58 eV.", "Up to 8 eV, the mean ε₂ of the transitions between bands has a local peak of 27 at 1.2 eV. It is already over 1 at 0.3 eV, the lowest energy that is looked at, so no onset is given. A clear window, in which it stays under 1 just above the plasmon, is looked for only where the plasmon lies under 5 eV.", "The absorption of a small sphere of it in water has no strong, clear peak between 0.5 and 5 eV, but rises to 53 μm² per μm³ by 5 eV. The sphere's plasmon needs ε₁ near −3.5 and a small ε₂.", "From 4.51 eV to 5.25 eV, ε₁ is negative for one polarisation and positive for another, and that is the widest of several such stretches. But to count as hyperbolic it has to be larger in size than ε₂ in both, and no such range is 0.05 eV wide. Within that stretch it comes nearest at 5.02 eV, where ε is 1.5 + 7.9i across c and −1.5 + 8.1i along c."]}, "run_times": {"this_property": ["r²SCAN single point with independent-particle optics (6 atoms, 1,176 k-points, 32 empty bands): 18 min on 4 vCPUs (AMD EPYC)."]}}